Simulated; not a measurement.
{"series": "Knocking Hf, kicked with all its shared ligands, off bare amorphous HfO₂, along the normal, after a modification (added HCl)", "what_changes": "the coverage, and with it the site", "about": "These values are gathered from the members' own records, and the series may have further members that aren't given here. A pair of members is compared in the methods that have both. The methods disagree on it if two put it in opposite orders, each by more than any stated margin, and it's otherwise too close to tell if one is within that margin. Signs are counted likewise. A percentage is null where the mean size is within the margin. Agreement between methods doesn't show that they're right.", "quantities": [{"quantity": "the least kick that takes it off, in eV", "methods_and_checks": ["Molecular dynamics in r²SCAN in VASP, on few k-points, with each threshold found to within 3%. Where surfaces are compared, each has one site, chosen for its few bonds to the host, and beside a foreign atom if any is. It needn't be the easiest site. A group's atoms all get the same velocity, and the threshold for a recoil of just one of them could be quite different. A sample was searched again in other functionals. Three thresholds in r²SCAN were checked against electron-beam damage. A threshold's largest part is the energy to free an atom, which was checked by 24 elements' cohesive energies, without zero-point or spin–orbit terms. In r²SCAN those are a mean of 0.36 eV (6%) off, and the differences between elements 0.51 eV (25%), of which 94% have the right sign. The three thresholds meet the marks that were set beforehand, and those differences miss theirs, of 20%. Neither check has a surface of this sort, so it's unchecked."], "members": [{"member": "3 in the cell, or 2.5 per nm²: HfCl₂ from atom 63, with 8 bonds to Hf and O", "note": "HfCl₂O leaves. It probably has to squeeze past another atom. Its own record lists doubts.", "r²SCAN": 15.9}, {"member": "6 in the cell, or 5.0 per nm²: HfCl₃ from atom 63, with 5 bonds to Hf and O", "note": "HfCl₃(OH) leaves. After a weaker kick it comes back while moving fast sideways, and might then bounce off. Its own record lists doubts.", "r²SCAN": 11.5}, {"member": "9 in the cell, or 7.5 per nm²: HfCl₄ from atom 63, with 4 bonds to Cl and Hf", "note": "Its own record lists doubts.", "r²SCAN": 3.94, "PBEsol": 4.91, "RPBE": 2.36}]}, {"quantity": "the frozen removal energy, in eV", "methods_and_checks": ["In VASP, on few k-points. The energy to take the kicked atoms far away with every atom frozen, theirs and the slab's, as single points on the r²SCAN structure. The slab and the free atoms are each neutral, and each the lowest that a few starting spins led to. The other methods start from r²SCAN's electronic states, and only rVV10 has long-range dispersion. Nothing relaxes, so it's more than a desorption energy. It can't be measured."], "members": [{"member": "3 in the cell, or 2.5 per nm²: HfCl₂ from atom 63, with 8 bonds to Hf and O", "note": "Its own record lists doubts.", "r²SCAN": 21.88, "r²SCAN+rVV10": 22.43, "PBEsol": 21.51, "RPBE": 18.66, "HSE06": 21.88}, {"member": "6 in the cell, or 5.0 per nm²: HfCl₃ from atom 63, with 5 bonds to Hf and O", "note": "Its own record lists doubts.", "r²SCAN": 12.99, "r²SCAN+rVV10": 13.58, "PBEsol": 12.81, "RPBE": 10.63, "HSE06": 12.64}, {"member": "9 in the cell, or 7.5 per nm²: HfCl₄ from atom 63, with 4 bonds to Cl and Hf", "note": "Its own record lists doubts.", "r²SCAN": 4.6, "r²SCAN+rVV10": 5.2, "PBEsol": 4.49, "RPBE": 2.97, "HSE06": 4.24}], "agreement": {"margin": 0.1, "all methods": {"on_each_member's_sign": {"agree": 3, "disagree": 0}, "on_each_pair's_order": {"agree": 3, "disagree": 0}}, "r²SCAN+rVV10 against r²SCAN": {"on_each_member's_sign": {"agree": 3, "disagree": 0}, "on_each_pair's_order": {"agree": 3, "disagree": 0}, "mean_difference": 0.58, "mean_absolute_difference_as_percent_of_the_mean_size": 4.4, "mean_absolute_difference_in_changes_between_members_as_percent_of_their_mean_size": 0.3}, "PBEsol against r²SCAN": {"on_each_member's_sign": {"agree": 3, "disagree": 0}, "on_each_pair's_order": {"agree": 3, "disagree": 0}, "mean_difference": -0.22, "mean_absolute_difference_as_percent_of_the_mean_size": 1.7, "mean_absolute_difference_in_changes_between_members_as_percent_of_their_mean_size": 1.5}, "RPBE against r²SCAN": {"on_each_member's_sign": {"agree": 3, "disagree": 0}, "on_each_pair's_order": {"agree": 3, "disagree": 0}, "mean_difference": -2.4, "mean_absolute_difference_as_percent_of_the_mean_size": 18.3, "mean_absolute_difference_in_changes_between_members_as_percent_of_their_mean_size": 9.2}, "HSE06 against r²SCAN": {"on_each_member's_sign": {"agree": 3, "disagree": 0}, "on_each_pair's_order": {"agree": 3, "disagree": 0}, "mean_difference": -0.237, "mean_absolute_difference_as_percent_of_the_mean_size": 1.8, "mean_absolute_difference_in_changes_between_members_as_percent_of_their_mean_size": 2.1}}}]}